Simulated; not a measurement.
{"material": "amorphous Sn₀.₈Dy₀.₂O₁.₉ on GaN", "family": "amorphous insulators on GaN and silicon carbide", "design": {"channel": "GaN", "host": "Sn", "guest": "Dy", "share": 0.2, "nitrogen": 0}, "what": "one periodic stack of amorphous Sn₀.₈Dy₀.₂O₁.₉ and GaN(0001), with two interfaces", "formula": "Dy8Ga120Sn32H18N120O85", "method": "Quenched from the melt with the learned potential PET-MAD, and partly relaxed in r²SCAN (our DFT code) with the channel's inner planes held. The barriers use this stack's line-up, HSE06 edges for the channel, and dielectric-dependent PBE0 edges for the vibrating glass. The channel is two mirrored halves, whose backs are capped with hydrogen and face each other across a gap.", "check_against_measurements": {"summary": "Barriers for holes were compared with 18 photoemission values from three groups, mostly of simple oxides on GaN. A change of insulator within one group's values was 0.63 eV off, against 1.03 eV for predicting no change, but among the metal oxides alone it was hardly better than predicting no change. Barriers for electrons failed the same check (1.6 eV off, no better than no change), and oxynitrides, the interface's own dipole and the other properties are unchecked.", "properties": {"barrier for holes": {"bar": "missed, with an error in a change of 0.63 eV, where 0.5 was allowed and predicting no change gives 1.03", "least_change_taken_as_resolved": "0.65 eV"}}, "failed": {"barrier for electrons": "an error in a change of 1.63 eV, against a bar of 0.50 and 1.60 for predicting no change"}}, "known_limit": "Against 12 measured cases on GaN and SiC, ten of this method's conduction edges were within about 0.8 eV, as often high as low. MgO's was about 3 eV too low, and that of an oxide of Al and Ti 1.5 eV too high. So a change in the barrier for electrons between insulators was no better than predicting none. Where our DFT code holds a lanthanide's 4f shell in the core, it uses pslibrary's PAW files with an added f projector. That projector was set by agreement with VASP, so a repeat in VASP isn't wholly independent.", "caveats": ["The learned potential treated Dy as Y. DFT has Dy with its 4f shell in the core, so the edges leave out any 4f levels.", "By our own rule, a cell is partly crystallised if its cations' strongest Bragg peak is over half a perfect crystal's. Glassy ones have 0.15 to 0.4 of it, and some lie between.", "The hybrid's gaps of these glasses can miss those of real films by about 2 eV either way. Silica's is 9.9 eV against a measured 8.9 (Afanas'ev and Stesmans, 2000), and MgO's barriers on GaN are 2.3 eV for holes and 0.1 for electrons, against a measured 1.2 and 2.8 (Supardan and colleagues, 2019)."], "quench_ps": 13.8, "partly_crystallised": false, "strongest_bragg_peak_of_the_cations": 0.238, "barriers_ev": {"electrons": -1.19, "holes": 1.511}, "r2scan_gap_at_one_k_point_ev": 1.493, "largest_force_left_ev_angstrom": 0.072, "structure_from_learned_potential": {"lattice_angstrom": [[9.567, 5.524, 0.0], [-9.567, 5.524, 0.0], [0.0, 0.0, 46.694]], "sites_fractional": [["Ga", 0.0001, 0.4941, 0.6006], ["Ga", 0.1617, 0.8341, 0.6012], ["Ga", 0.9964, 0.0002, 0.6006], ["Ga", 0.1662, 0.3317, 0.6032], ["Ga", 0.331, 0.6653, 0.6046], ["Ga", 0.3261, 0.1607, 0.6009], ["Ga", 0.4998, 0.502, 0.602], ["Ga", 0.6671, 0.8323, 0.6023], ["Ga", 0.4998, 0.9978, 0.5998], ["Ga", 0.664, 0.3293, 0.6012], ["Ga", 0.8342, 0.6626, 0.5988], ["Ga", 0.8296, 0.1627, 0.5998], ["N", 0.1647, 0.6663, 0.5884], ["N", 0.3317, 0.9978, 0.5869], ["N", 0.1648, 0.1673, 0.5869], ["N", 0.3321, 0.5002, 0.5887], ["N", 0.4981, 0.8286, 0.5879], ["N", 0.4966, 0.3313, 0.5885], ["N", 0.6666, 0.6646, 0.5871], ["N", 0.8295, 0.9972, 0.5866], ["N", 0.6644, 0.1655, 0.5864], ["N", 0.8322, 0.4939, 0.5868], ["N", 0.997, 0.8328, 0.5865], ["N", 0.9999, 0.3285, 0.587], ["Ga", 0.1672, 0.6669, 0.5463], ["Ga", 0.3331, 0.9999, 0.5454], ["Ga", 0.1664, 0.1675, 0.5456], ["Ga", 0.3329, 0.5002, 0.5466], ["Ga", 0.4996, 0.8318, 0.5461], ["Ga", 0.4995, 0.3333, 0.5461], ["Ga", 0.6662, 0.6666, 0.5456], ["Ga", 0.8326, 0.9991, 0.5454], ["Ga", 0.6665, 0.1667, 0.5451], ["Ga", 0.8333, 0.4987, 0.5452], ["Ga", 0.0001, 0.8338, 0.5451], ["Ga", 0.0006, 0.3325, 0.5455], ["N", 0.0, 0.5, 0.5316], ["N", 0.1667, 0.8333, 0.5316], ["N", 0.0, 0.0, 0.5316], ["N", 0.1667, 0.3333, 0.5316], ["N", 0.3333, 0.6667, 0.5316], ["N", 0.3333, 0.1667, 0.5316], ["N", 0.5, 0.5, 0.5316], ["N", 0.6667, 0.8333, 0.5316], ["N", 0.5, 0.0, 0.5316], ["N", 0.6667, 0.3333, 0.5316], ["N", 0.8333, 0.6667, 0.5316], ["N", 0.8333, 0.1667, 0.5316], ["Ga", 0.0, 0.5, 0.4896], ["Ga", 0.1667, 0.8333, 0.4896], ["Ga", 0.0, 0.0, 0.4896], ["Ga", 0.1667, 0.3333, 0.4896], ["Ga", 0.3333, 0.6667, 0.4896], ["Ga", 0.3333, 0.1667, 0.4896], ["Ga", 0.5, 0.5, 0.4896], ["Ga", 0.6667, 0.8333, 0.4896], ["Ga", 0.5, 0.0, 0.4896], ["Ga", 0.6667, 0.3333, 0.4896], ["Ga", 0.8333, 0.6667, 0.4896], ["Ga", 0.8333, 0.1667, 0.4896], ["N", 0.1667, 0.6667, 0.4759], ["N", 0.3333, 1.0, 0.4759], ["N", 0.1667, 0.1667, 0.4759], ["N", 0.3333, 0.5, 0.4759], ["N", 0.5, 0.8333, 0.4759], ["N", 0.5, 0.3333, 0.4759], ["N", 0.6667, 0.6667, 0.4759], ["N", 0.8333, 1.0, 0.4759], ["N", 0.6667, 0.1667, 0.4759], ["N", 0.8333, 0.5, 0.4759], ["N", 0.0, 0.8333, 0.4759], ["N", 1.0, 0.3333, 0.4759], ["Ga", 0.1667, 0.6667, 0.434], ["Ga", 0.3333, 1.0, 0.434], ["Ga", 0.1667, 0.1667, 0.434], ["Ga", 0.3333, 0.5, 0.434], ["Ga", 0.5, 0.8333, 0.434], ["Ga", 0.5, 0.3333, 0.434], ["Ga", 0.6667, 0.6667, 0.434], ["Ga", 0.8333, 1.0, 0.434], ["Ga", 0.6667, 0.1667, 0.434], ["Ga", 0.8333, 0.5, 0.434], ["Ga", 0.0, 0.8333, 0.434], ["Ga", 1.0, 0.3333, 0.434], ["N", 0.0, 0.5, 0.4203], ["N", 0.1667, 0.8333, 0.4203], ["N", 0.0, 0.0, 0.4203], ["N", 0.1667, 0.3333, 0.4203], ["N", 0.3333, 0.6667, 0.4203], ["N", 0.3333, 0.1667, 0.4203], ["N", 0.5, 0.5, 0.4203], ["N", 0.6667, 0.8333, 0.4203], ["N", 0.5, 0.0, 0.4203], ["N", 0.6667, 0.3333, 0.4203], ["N", 0.8333, 0.6667, 0.4203], ["N", 0.8333, 0.1667, 0.4203], ["Ga", 0.0, 0.5, 0.3784], ["Ga", 0.1667, 0.8333, 0.3784], ["Ga", 0.0, 0.0, 0.3784], ["Ga", 0.1667, 0.3333, 0.3784], ["Ga", 0.3333, 0.6667, 0.3784], ["Ga", 0.3333, 0.1667, 0.3784], ["Ga", 0.5, 0.5, 0.3784], ["Ga", 0.6667, 0.8333, 0.3784], ["Ga", 0.5, 0.0, 0.3784], ["Ga", 0.6667, 0.3333, 0.3784], ["Ga", 0.8333, 0.6667, 0.3784], ["Ga", 0.8333, 0.1667, 0.3784], ["N", 0.1667, 0.6667, 0.3647], ["N", 0.3333, 1.0, 0.3647], ["N", 0.1667, 0.1667, 0.3647], ["N", 0.3333, 0.5, 0.3647], ["N", 0.5, 0.8333, 0.3647], ["N", 0.5, 0.3333, 0.3647], ["N", 0.6667, 0.6667, 0.3647], ["N", 0.8333, 1.0, 0.3647], ["N", 0.6667, 0.1667, 0.3647], ["N", 0.8333, 0.5, 0.3647], ["N", 0.0, 0.8333, 0.3647], ["N", 1.0, 0.3333, 0.3647], ["H", 0.3333, 1.0, 0.3428], ["H", 0.1667, 0.1667, 0.3428], ["H", 0.3333, 0.5, 0.3428], ["H", 0.5, 0.8333, 0.3428], ["H", 0.6667, 0.6667, 0.3428], ["H", 0.6667, 0.1667, 0.3428], ["H", 0.8333, 0.5, 0.3428], ["H", 0.0, 0.8333, 0.3428], ["H", 1.0, 0.3333, 0.3428], ["Ga", 0.0031, 0.5024, 0.9998], ["Ga", 0.1693, 0.8349, 0.9994], ["Ga", 0.0034, 0.0027, 1.0], ["Ga", 0.1723, 0.3361, 0.0016], ["Ga", 0.3372, 0.6672, 0.9988], ["Ga", 0.3365, 0.167, 0.0], ["Ga", 0.5048, 0.504, 0.9999], ["Ga", 0.6701, 0.8408, 0.0003], ["Ga", 0.4976, 0.9987, 0.0008], ["Ga", 0.6715, 0.3311, 0.9984], ["Ga", 0.8319, 0.6672, 0.9992], ["Ga", 0.8419, 0.1721, 0.0012], ["N", 0.1701, 0.6681, 0.0131], ["N", 0.333, 0.0008, 0.0144], ["N", 0.172, 0.1699, 0.0143], ["N", 0.3376, 0.5025, 0.014], ["N", 0.4999, 0.833, 0.0138], ["N", 0.5048, 0.3351, 0.0125], ["N", 0.6693, 0.6721, 0.0138], ["N", 0.8377, 0.0037, 0.0145], ["N", 0.6689, 0.1641, 0.0139], ["N", 0.8364, 0.5023, 0.0132], ["N", 0.0009, 0.832, 0.0129], ["N", 0.0067, 0.3394, 0.0143], ["Ga", 0.1674, 0.6669, 0.055], ["Ga", 0.333, 1.0, 0.0557], ["Ga", 0.1674, 0.1668, 0.0557], ["Ga", 0.3343, 0.5009, 0.0555], ["Ga", 0.4998, 0.8329, 0.0554], ["Ga", 0.5009, 0.3336, 0.0548], ["Ga", 0.6673, 0.6676, 0.0553], ["Ga", 0.8339, 0.0003, 0.0557], ["Ga", 0.6669, 0.1664, 0.0554], ["Ga", 0.8337, 0.5004, 0.055], ["Ga", 0.0, 0.8328, 0.0549], ["Ga", 0.0009, 0.3344, 0.0559], ["N", 0.0, 0.5, 0.0693], ["N", 0.1667, 0.8333, 0.0693], ["N", 0.0, 0.0, 0.0693], ["N", 0.1667, 0.3333, 0.0693], ["N", 0.3333, 0.6667, 0.0693], ["N", 0.3333, 0.1667, 0.0693], ["N", 0.5, 0.5, 0.0693], ["N", 0.6667, 0.8333, 0.0693], ["N", 0.5, 0.0, 0.0693], ["N", 0.6667, 0.3333, 0.0693], ["N", 0.8333, 0.6667, 0.0693], ["N", 0.8333, 0.1667, 0.0693], ["Ga", 0.0, 0.5, 0.1112], ["Ga", 0.1667, 0.8333, 0.1112], ["Ga", 0.0, 0.0, 0.1112], ["Ga", 0.1667, 0.3333, 0.1112], ["Ga", 0.3333, 0.6667, 0.1112], ["Ga", 0.3333, 0.1667, 0.1112], ["Ga", 0.5, 0.5, 0.1112], ["Ga", 0.6667, 0.8333, 0.1112], ["Ga", 0.5, 0.0, 0.1112], ["Ga", 0.6667, 0.3333, 0.1112], ["Ga", 0.8333, 0.6667, 0.1112], ["Ga", 0.8333, 0.1667, 0.1112], ["N", 0.1667, 0.6667, 0.125], ["N", 0.3333, 1.0, 0.125], ["N", 0.1667, 0.1667, 0.125], ["N", 0.3333, 0.5, 0.125], ["N", 0.5, 0.8333, 0.125], ["N", 0.5, 0.3333, 0.125], ["N", 0.6667, 0.6667, 0.125], ["N", 0.8333, 1.0, 0.125], ["N", 0.6667, 0.1667, 0.125], ["N", 0.8333, 0.5, 0.125], ["N", 0.0, 0.8333, 0.125], ["N", 1.0, 0.3333, 0.125], ["Ga", 0.1667, 0.6667, 0.1669], ["Ga", 0.3333, 1.0, 0.1669], ["Ga", 0.1667, 0.1667, 0.1669], ["Ga", 0.3333, 0.5, 0.1669], ["Ga", 0.5, 0.8333, 0.1669], ["Ga", 0.5, 0.3333, 0.1669], ["Ga", 0.6667, 0.6667, 0.1669], ["Ga", 0.8333, 1.0, 0.1669], ["Ga", 0.6667, 0.1667, 0.1669], ["Ga", 0.8333, 0.5, 0.1669], ["Ga", 0.0, 0.8333, 0.1669], ["Ga", 1.0, 0.3333, 0.1669], ["N", 0.0, 0.5, 0.1806], ["N", 0.1667, 0.8333, 0.1806], ["N", 0.0, 0.0, 0.1806], ["N", 0.1667, 0.3333, 0.1806], ["N", 0.3333, 0.6667, 0.1806], ["N", 0.3333, 0.1667, 0.1806], ["N", 0.5, 0.5, 0.1806], ["N", 0.6667, 0.8333, 0.1806], ["N", 0.5, 0.0, 0.1806], ["N", 0.6667, 0.3333, 0.1806], ["N", 0.8333, 0.6667, 0.1806], ["N", 0.8333, 0.1667, 0.1806], ["Ga", 0.0, 0.5, 0.2225], ["Ga", 0.1667, 0.8333, 0.2225], ["Ga", 0.0, 0.0, 0.2225], ["Ga", 0.1667, 0.3333, 0.2225], ["Ga", 0.3333, 0.6667, 0.2225], ["Ga", 0.3333, 0.1667, 0.2225], ["Ga", 0.5, 0.5, 0.2225], ["Ga", 0.6667, 0.8333, 0.2225], ["Ga", 0.5, 0.0, 0.2225], ["Ga", 0.6667, 0.3333, 0.2225], ["Ga", 0.8333, 0.6667, 0.2225], ["Ga", 0.8333, 0.1667, 0.2225], ["N", 0.1667, 0.6667, 0.2362], ["N", 0.3333, 1.0, 0.2362], ["N", 0.1667, 0.1667, 0.2362], ["N", 0.3333, 0.5, 0.2362], ["N", 0.5, 0.8333, 0.2362], ["N", 0.5, 0.3333, 0.2362], ["N", 0.6667, 0.6667, 0.2362], ["N", 0.8333, 1.0, 0.2362], ["N", 0.6667, 0.1667, 0.2362], ["N", 0.8333, 0.5, 0.2362], ["N", 0.0, 0.8333, 0.2362], ["N", 1.0, 0.3333, 0.2362], ["H", 0.3333, 1.0, 0.258], ["H", 0.1667, 0.1667, 0.258], ["H", 0.3333, 0.5, 0.258], ["H", 0.5, 0.8333, 0.258], ["H", 0.6667, 0.6667, 0.258], ["H", 0.6667, 0.1667, 0.258], ["H", 0.8333, 0.5, 0.258], ["H", 0.0, 0.8333, 0.258], ["H", 1.0, 0.3333, 0.258], ["O", 0.0296, 0.1847, 0.9123], ["O", 0.9815, 0.4589, 0.6396], ["O", 0.7479, 0.8238, 0.8065], ["O", 0.7058, 0.0207, 0.8969], ["O", 0.1587, 0.8579, 0.6402], ["Sn", 0.9451, 0.8763, 0.8294], ["O", 0.23, 0.1481, 0.8324], ["O", 0.9298, 0.4077, 0.8196], ["O", 0.6405, 0.9869, 0.6941], ["Sn", 0.6782, 0.5273, 0.8457], ["Sn", 0.1617, 0.151, 0.9379], ["Sn", 0.6072, 0.5279, 0.722], ["O", 0.3328, 0.6623, 0.8357], ["O", 0.4115, 0.2831, 0.7949], ["Sn", 0.9823, 0.748, 0.7119], ["O", 0.0141, 0.6658, 0.9137], ["Sn", 0.1957, 0.1779, 0.7905], ["Dy", 0.324, 0.5466, 0.6826], ["Sn", 0.083, 0.1977, 0.7192], ["O", 0.3052, 0.1532, 0.6405], ["O", 0.3724, 0.7586, 0.6999], ["Sn", 0.345, 0.0043, 0.9344], ["O", 0.7024, 0.3222, 0.961], ["O", 0.1936, 0.8333, 0.96], ["O", 0.2175, 0.2799, 0.7527], ["O", 0.5982, 0.2073, 0.7986], ["O", 0.0706, 0.7366, 0.7482], ["Sn", 0.9331, 0.4108, 0.8673], ["O", 0.3119, 0.8385, 0.9083], ["Sn", 0.6013, 0.3696, 0.776], ["O", 0.4794, 0.1241, 0.6865], ["O", 0.6594, 0.3203, 0.6418], ["O", 0.5417, 0.3129, 0.7354], ["O", 0.4401, 0.0582, 0.8605], ["O", 0.8079, 0.6338, 0.7396], ["Sn", 0.6974, 0.6777, 0.6602], ["O", 0.3033, 0.316, 0.9113], ["O", 0.7394, 0.521, 0.8049], ["O", 0.7652, 0.072, 0.8124], ["O", 0.6758, 0.8666, 0.9608], ["O", 0.8204, 0.3055, 0.6841], ["O", 0.9958, 0.6104, 0.6887], ["Sn", 0.0021, 0.821, 0.8941], ["O", 0.1039, 0.8883, 0.8578], ["Sn", 0.9848, 0.2909, 0.6636], ["Dy", 0.8134, 0.4847, 0.9322], ["Sn", 0.4525, 0.7898, 0.739], ["O", 0.6629, 0.8834, 0.7457], ["O", 0.5058, 0.999, 0.639], ["O", 0.3207, 0.6733, 0.6437], ["O", 0.5599, 0.8757, 0.8481], ["O", 0.6813, 0.8248, 0.6412], ["Sn", 0.8218, 0.9883, 0.7762], ["O", 0.5133, 0.5126, 0.6422], ["O", 0.1783, 0.905, 0.697], ["O", 0.0806, 0.3544, 0.8559], ["Sn", 0.1301, 0.0034, 0.6633], ["Sn", 0.8021, 0.2521, 0.7935], ["O", 0.8939, 0.8358, 0.687], ["O", 0.9356, 0.0006, 0.7378], ["O", 0.5442, 0.5215, 0.7637], ["O", 0.8735, 0.1917, 0.9621], ["Sn", 0.1472, 0.5147, 0.8226], ["O", 0.7574, 0.2211, 0.8576], ["O", 0.0152, 0.505, 0.9587], ["O", 0.512, 0.5334, 0.961], ["Sn", 0.7523, 0.0284, 0.8565], ["Sn", 0.5342, 0.729, 0.8209], ["Dy", 0.68, 0.0714, 0.9373], ["Sn", 0.6519, 0.1312, 0.6668], ["O", 0.3263, 0.6476, 0.9591], ["O", 0.1643, 0.3472, 0.6427], ["O", 0.1785, 0.0082, 0.9119], ["O", 0.3243, 0.1479, 0.96], ["O", 0.6274, 0.709, 0.6999], ["O", 0.4289, 0.4339, 0.6993], ["O", 0.0869, 0.6025, 0.8571], ["Sn", 0.3617, 0.5024, 0.9317], ["O", 0.7976, 0.6455, 0.9598], ["O", 0.5313, 0.6377, 0.9099], ["O", 0.9946, 0.0151, 0.6392], ["O", 0.3199, 0.9324, 0.8149], ["O", 0.6909, 0.5075, 0.6842], ["O", 0.8824, 0.1856, 0.7635], ["Sn", 0.7761, 0.928, 0.7056], ["O", 0.805, 0.4018, 0.7657], ["O", 0.2317, 0.039, 0.7675], ["O", 0.5361, 0.1557, 0.917], ["O", 0.8461, 0.8237, 0.9119], ["Dy", 0.1454, 0.2129, 0.8705], ["O", 0.8154, 0.1573, 0.6393], ["Sn", 0.1846, 0.6758, 0.9347], ["O", 0.9989, 0.0377, 0.799], ["Dy", 0.3022, 0.8234, 0.8581], ["O", 0.2178, 0.396, 0.801], ["O", 0.2147, 0.1511, 0.6972], ["O", 0.4831, 0.9902, 0.9615], ["Dy", 0.4662, 0.3117, 0.6671], ["O", 0.8369, 0.7119, 0.8571], ["O", 0.1856, 0.5057, 0.9153], ["Sn", 0.3492, 0.4893, 0.7683], ["Sn", 0.0208, 0.3341, 0.9358], ["O", 0.0149, 0.0101, 0.962], ["O", 0.4418, 0.6976, 0.782], ["O", 0.1839, 0.3372, 0.9608], ["Sn", 0.8424, 0.4815, 0.6635], ["O", 0.8307, 0.6358, 0.6384], ["O", 0.5334, 0.319, 0.85], ["O", 0.8846, 0.3472, 0.9093], ["O", 0.5255, 0.5619, 0.837], ["Dy", 0.3558, 0.0898, 0.7257], ["Sn", 0.5994, 0.2254, 0.8783], ["Sn", 0.2105, 0.8502, 0.7796], ["O", 0.0077, 0.7882, 0.7992], ["Dy", 0.3262, 0.8528, 0.6657], ["O", 0.341, 0.5787, 0.7335], ["Sn", 0.413, 0.1413, 0.8241], ["Sn", 0.9204, 0.6037, 0.7776], ["O", 0.9314, 0.0175, 0.8571], ["Sn", 0.6871, 0.7215, 0.9379], ["O", 0.934, 0.1149, 0.6889], ["O", 0.7553, 0.4458, 0.8802], ["O", 0.3772, 0.9131, 0.7516], ["O", 0.1174, 0.3751, 0.6989], ["O", 0.1243, 0.6334, 0.7906]]}, "structure_after_r2scan": {"lattice_angstrom": [[9.567, 5.524, 0.0], [-9.567, 5.524, 0.0], [0.0, 0.0, 46.694]], "sites_fractional": [["Ga", 1.0, 0.4946, 0.6003], ["Ga", 0.1627, 0.8339, 0.6009], ["Ga", 0.997, 0.9998, 0.6003], ["Ga", 0.1662, 0.3322, 0.6026], ["Ga", 0.3316, 0.6662, 0.6044], ["Ga", 0.3267, 0.1612, 0.6004], ["Ga", 0.4996, 0.5019, 0.6018], ["Ga", 0.6673, 0.8322, 0.6018], ["Ga", 0.5005, 0.9985, 0.5992], ["Ga", 0.664, 0.3295, 0.601], ["Ga", 0.8344, 0.663, 0.5988], ["Ga", 0.8299, 0.1631, 0.5993], ["N", 0.1649, 0.6661, 0.5884], ["N", 0.3321, 0.9981, 0.5868], ["N", 0.165, 0.1674, 0.5868], ["N", 0.3325, 0.5008, 0.5887], ["N", 0.4987, 0.8292, 0.5878], ["N", 0.4971, 0.3317, 0.5885], ["N", 0.6668, 0.6645, 0.5871], ["N", 0.8302, 0.9975, 0.5866], ["N", 0.6651, 0.1665, 0.5863], ["N", 0.8321, 0.4943, 0.587], ["N", 0.9976, 0.8323, 0.5866], ["N", 0.9998, 0.3293, 0.5868], ["Ga", 0.1673, 0.6669, 0.5461], ["Ga", 0.3331, 0.9999, 0.5452], ["Ga", 0.1664, 0.1675, 0.5454], ["Ga", 0.3329, 0.5004, 0.5464], ["Ga", 0.4996, 0.8318, 0.5459], ["Ga", 0.4996, 0.3334, 0.5459], ["Ga", 0.6663, 0.6666, 0.5454], ["Ga", 0.8327, 0.9992, 0.5452], ["Ga", 0.6666, 0.1669, 0.5449], ["Ga", 0.8333, 0.4989, 0.5452], ["Ga", 0.0001, 0.8337, 0.545], ["Ga", 0.0006, 0.3327, 0.5453], ["N", 0.0, 0.5, 0.5316], ["N", 0.1667, 0.8333, 0.5316], ["N", 0.0, 0.0, 0.5316], ["N", 0.1667, 0.3333, 0.5316], ["N", 0.3333, 0.6667, 0.5316], ["N", 0.3333, 0.1667, 0.5316], ["N", 0.5, 0.5, 0.5316], ["N", 0.6667, 0.8333, 0.5316], ["N", 0.5, 0.0, 0.5316], ["N", 0.6667, 0.3333, 0.5316], ["N", 0.8333, 0.6667, 0.5316], ["N", 0.8333, 0.1667, 0.5316], ["Ga", 0.0, 0.5, 0.4896], ["Ga", 0.1667, 0.8333, 0.4896], ["Ga", 0.0, 0.0, 0.4896], ["Ga", 0.1667, 0.3333, 0.4896], ["Ga", 0.3333, 0.6667, 0.4896], ["Ga", 0.3333, 0.1667, 0.4896], ["Ga", 0.5, 0.5, 0.4896], ["Ga", 0.6667, 0.8333, 0.4896], ["Ga", 0.5, 0.0, 0.4896], ["Ga", 0.6667, 0.3333, 0.4896], ["Ga", 0.8333, 0.6667, 0.4896], ["Ga", 0.8333, 0.1667, 0.4896], ["N", 0.1667, 0.6667, 0.4759], ["N", 0.3333, 1.0, 0.4759], ["N", 0.1667, 0.1667, 0.4759], ["N", 0.3333, 0.5, 0.4759], ["N", 0.5, 0.8333, 0.4759], ["N", 0.5, 0.3333, 0.4759], ["N", 0.6667, 0.6667, 0.4759], ["N", 0.8333, 1.0, 0.4759], ["N", 0.6667, 0.1667, 0.4759], ["N", 0.8333, 0.5, 0.4759], ["N", 0.0, 0.8333, 0.4759], ["N", 1.0, 0.3333, 0.4759], ["Ga", 0.1667, 0.6667, 0.434], ["Ga", 0.3333, 1.0, 0.434], ["Ga", 0.1667, 0.1667, 0.434], ["Ga", 0.3333, 0.5, 0.434], ["Ga", 0.5, 0.8333, 0.434], ["Ga", 0.5, 0.3333, 0.434], ["Ga", 0.6667, 0.6667, 0.434], ["Ga", 0.8333, 1.0, 0.434], ["Ga", 0.6667, 0.1667, 0.434], ["Ga", 0.8333, 0.5, 0.434], ["Ga", 0.0, 0.8333, 0.434], ["Ga", 1.0, 0.3333, 0.434], ["N", 0.0, 0.5, 0.4203], ["N", 0.1667, 0.8333, 0.4203], ["N", 0.0, 0.0, 0.4203], ["N", 0.1667, 0.3333, 0.4203], ["N", 0.3333, 0.6667, 0.4203], ["N", 0.3333, 0.1667, 0.4203], ["N", 0.5, 0.5, 0.4203], ["N", 0.6667, 0.8333, 0.4203], ["N", 0.5, 0.0, 0.4203], ["N", 0.6667, 0.3333, 0.4203], ["N", 0.8333, 0.6667, 0.4203], ["N", 0.8333, 0.1667, 0.4203], ["Ga", 0.0, 0.5, 0.3784], ["Ga", 0.1667, 0.8333, 0.3784], ["Ga", 0.0, 0.0, 0.3784], ["Ga", 0.1667, 0.3333, 0.3784], ["Ga", 0.3333, 0.6667, 0.3784], ["Ga", 0.3333, 0.1667, 0.3784], ["Ga", 0.5, 0.5, 0.3784], ["Ga", 0.6667, 0.8333, 0.3784], ["Ga", 0.5, 0.0, 0.3784], ["Ga", 0.6667, 0.3333, 0.3784], ["Ga", 0.8333, 0.6667, 0.3784], ["Ga", 0.8333, 0.1667, 0.3784], ["N", 0.1667, 0.6667, 0.3647], ["N", 0.3333, 1.0, 0.3647], ["N", 0.1667, 0.1667, 0.3647], ["N", 0.3333, 0.5, 0.3647], ["N", 0.5, 0.8333, 0.3647], ["N", 0.5, 0.3333, 0.3647], ["N", 0.6667, 0.6667, 0.3647], ["N", 0.8333, 1.0, 0.3647], ["N", 0.6667, 0.1667, 0.3647], ["N", 0.8333, 0.5, 0.3647], ["N", 0.0, 0.8333, 0.3647], ["N", 1.0, 0.3333, 0.3647], ["H", 0.3333, 1.0, 0.3428], ["H", 0.1667, 0.1667, 0.3428], ["H", 0.3333, 0.5, 0.3428], ["H", 0.5, 0.8333, 0.3428], ["H", 0.6667, 0.6667, 0.3428], ["H", 0.6667, 0.1667, 0.3428], ["H", 0.8333, 0.5, 0.3428], ["H", 0.0, 0.8333, 0.3428], ["H", 1.0, 0.3333, 0.3428], ["Ga", 0.0018, 0.5038, 1.0], ["Ga", 0.1677, 0.8354, 0.9998], ["Ga", 0.0018, 0.0029, 0.9999], ["Ga", 0.1707, 0.3368, 0.0017], ["Ga", 0.3355, 0.6677, 0.9989], ["Ga", 0.3345, 0.1679, 0.0002], ["Ga", 0.5032, 0.5046, 0.9999], ["Ga", 0.6684, 0.8421, 0.0003], ["Ga", 0.4955, 0.9991, 0.001], ["Ga", 0.6703, 0.3309, 0.9982], ["Ga", 0.8299, 0.6682, 0.9993], ["Ga", 0.8408, 0.1724, 0.0013], ["N", 0.169, 0.6688, 0.0132], ["N", 0.3314, 0.0017, 0.0144], ["N", 0.1701, 0.1704, 0.0142], ["N", 0.3363, 0.5031, 0.0139], ["N", 0.4982, 0.8336, 0.0138], ["N", 0.5039, 0.3357, 0.0123], ["N", 0.6675, 0.673, 0.0137], ["N", 0.8367, 0.0042, 0.0144], ["N", 0.6679, 0.1642, 0.0137], ["N", 0.8347, 0.5027, 0.0129], ["N", 0.9994, 0.8326, 0.0129], ["N", 0.0055, 0.3404, 0.0142], ["Ga", 0.1672, 0.667, 0.0552], ["Ga", 0.3329, 0.0001, 0.0559], ["Ga", 0.1672, 0.1669, 0.0558], ["Ga", 0.3341, 0.5009, 0.0556], ["Ga", 0.4997, 0.8331, 0.0555], ["Ga", 0.5009, 0.3337, 0.0548], ["Ga", 0.6671, 0.6677, 0.0554], ["Ga", 0.8338, 0.0003, 0.0558], ["Ga", 0.6667, 0.1664, 0.0554], ["Ga", 0.8334, 0.5004, 0.055], ["Ga", 0.9998, 0.8329, 0.0551], ["Ga", 0.0008, 0.3346, 0.056], ["N", 0.0, 0.5, 0.0693], ["N", 0.1667, 0.8333, 0.0693], ["N", 0.0, 0.0, 0.0693], ["N", 0.1667, 0.3333, 0.0693], ["N", 0.3333, 0.6667, 0.0693], ["N", 0.3333, 0.1667, 0.0693], ["N", 0.5, 0.5, 0.0693], ["N", 0.6667, 0.8333, 0.0693], ["N", 0.5, 0.0, 0.0693], ["N", 0.6667, 0.3333, 0.0693], ["N", 0.8333, 0.6667, 0.0693], ["N", 0.8333, 0.1667, 0.0693], ["Ga", 0.0, 0.5, 0.1112], ["Ga", 0.1667, 0.8333, 0.1112], ["Ga", 0.0, 0.0, 0.1112], ["Ga", 0.1667, 0.3333, 0.1112], ["Ga", 0.3333, 0.6667, 0.1112], ["Ga", 0.3333, 0.1667, 0.1112], ["Ga", 0.5, 0.5, 0.1112], ["Ga", 0.6667, 0.8333, 0.1112], ["Ga", 0.5, 0.0, 0.1112], ["Ga", 0.6667, 0.3333, 0.1112], ["Ga", 0.8333, 0.6667, 0.1112], ["Ga", 0.8333, 0.1667, 0.1112], ["N", 0.1667, 0.6667, 0.125], ["N", 0.3333, 1.0, 0.125], ["N", 0.1667, 0.1667, 0.125], ["N", 0.3333, 0.5, 0.125], ["N", 0.5, 0.8333, 0.125], ["N", 0.5, 0.3333, 0.125], ["N", 0.6667, 0.6667, 0.125], ["N", 0.8333, 1.0, 0.125], ["N", 0.6667, 0.1667, 0.125], ["N", 0.8333, 0.5, 0.125], ["N", 0.0, 0.8333, 0.125], ["N", 1.0, 0.3333, 0.125], ["Ga", 0.1667, 0.6667, 0.1669], ["Ga", 0.3333, 1.0, 0.1669], ["Ga", 0.1667, 0.1667, 0.1669], ["Ga", 0.3333, 0.5, 0.1669], ["Ga", 0.5, 0.8333, 0.1669], ["Ga", 0.5, 0.3333, 0.1669], ["Ga", 0.6667, 0.6667, 0.1669], ["Ga", 0.8333, 1.0, 0.1669], ["Ga", 0.6667, 0.1667, 0.1669], ["Ga", 0.8333, 0.5, 0.1669], ["Ga", 0.0, 0.8333, 0.1669], ["Ga", 1.0, 0.3333, 0.1669], ["N", 0.0, 0.5, 0.1806], ["N", 0.1667, 0.8333, 0.1806], ["N", 0.0, 0.0, 0.1806], ["N", 0.1667, 0.3333, 0.1806], ["N", 0.3333, 0.6667, 0.1806], ["N", 0.3333, 0.1667, 0.1806], ["N", 0.5, 0.5, 0.1806], ["N", 0.6667, 0.8333, 0.1806], ["N", 0.5, 0.0, 0.1806], ["N", 0.6667, 0.3333, 0.1806], ["N", 0.8333, 0.6667, 0.1806], ["N", 0.8333, 0.1667, 0.1806], ["Ga", 0.0, 0.5, 0.2225], ["Ga", 0.1667, 0.8333, 0.2225], ["Ga", 0.0, 0.0, 0.2225], ["Ga", 0.1667, 0.3333, 0.2225], ["Ga", 0.3333, 0.6667, 0.2225], ["Ga", 0.3333, 0.1667, 0.2225], ["Ga", 0.5, 0.5, 0.2225], ["Ga", 0.6667, 0.8333, 0.2225], ["Ga", 0.5, 0.0, 0.2225], ["Ga", 0.6667, 0.3333, 0.2225], ["Ga", 0.8333, 0.6667, 0.2225], ["Ga", 0.8333, 0.1667, 0.2225], ["N", 0.1667, 0.6667, 0.2362], ["N", 0.3333, 1.0, 0.2362], ["N", 0.1667, 0.1667, 0.2362], ["N", 0.3333, 0.5, 0.2362], ["N", 0.5, 0.8333, 0.2362], ["N", 0.5, 0.3333, 0.2362], ["N", 0.6667, 0.6667, 0.2362], ["N", 0.8333, 1.0, 0.2362], ["N", 0.6667, 0.1667, 0.2362], ["N", 0.8333, 0.5, 0.2362], ["N", 0.0, 0.8333, 0.2362], ["N", 1.0, 0.3333, 0.2362], ["H", 0.3333, 1.0, 0.258], ["H", 0.1667, 0.1667, 0.258], ["H", 0.3333, 0.5, 0.258], ["H", 0.5, 0.8333, 0.258], ["H", 0.6667, 0.6667, 0.258], ["H", 0.6667, 0.1667, 0.258], ["H", 0.8333, 0.5, 0.258], ["H", 0.0, 0.8333, 0.258], ["H", 1.0, 0.3333, 0.258], ["O", 0.0226, 0.1854, 0.9127], ["O", 0.9803, 0.4614, 0.6397], ["O", 0.7371, 0.827, 0.8066], ["O", 0.6919, 0.0259, 0.8968], ["O", 0.1633, 0.8588, 0.6401], ["Sn", 0.934, 0.8797, 0.8299], ["O", 0.2189, 0.1491, 0.8323], ["O", 0.9186, 0.4095, 0.8201], ["O", 0.6428, 0.9904, 0.6929], ["Sn", 0.668, 0.5287, 0.8464], ["Sn", 0.1569, 0.1529, 0.938], ["Sn", 0.6026, 0.529, 0.7219], ["O", 0.3231, 0.6622, 0.8353], ["O", 0.4013, 0.2866, 0.7952], ["Sn", 0.9788, 0.7489, 0.7119], ["O", 0.0097, 0.6664, 0.9133], ["Sn", 0.1861, 0.1787, 0.7903], ["Dy", 0.325, 0.5519, 0.6826], ["Sn", 0.0844, 0.1994, 0.7177], ["O", 0.3063, 0.155, 0.6401], ["O", 0.3744, 0.7631, 0.7004], ["Sn", 0.3383, 0.0041, 0.935], ["O", 0.698, 0.3188, 0.9604], ["O", 0.1886, 0.8333, 0.9601], ["O", 0.2097, 0.2809, 0.7524], ["O", 0.5854, 0.2078, 0.799], ["O", 0.0632, 0.7392, 0.7487], ["Sn", 0.9251, 0.4149, 0.8678], ["O", 0.3058, 0.8395, 0.9084], ["Sn", 0.5912, 0.3717, 0.7765], ["O", 0.4767, 0.122, 0.6865], ["O", 0.6576, 0.3209, 0.642], ["O", 0.5341, 0.3125, 0.7359], ["O", 0.4339, 0.0611, 0.8607], ["O", 0.8017, 0.6354, 0.7398], ["Sn", 0.6939, 0.6766, 0.6603], ["O", 0.2968, 0.3176, 0.9108], ["O", 0.7276, 0.5229, 0.8054], ["O", 0.7527, 0.0739, 0.813], ["O", 0.6706, 0.8687, 0.9608], ["O", 0.8207, 0.3074, 0.684], ["O", 0.9907, 0.6099, 0.6893], ["Sn", 0.9973, 0.8236, 0.895], ["O", 0.0917, 0.896, 0.8582], ["Sn", 0.9844, 0.2933, 0.663], ["Dy", 0.8081, 0.4878, 0.9325], ["Sn", 0.4453, 0.7899, 0.74], ["O", 0.6564, 0.8861, 0.7455], ["O", 0.5082, 0.0034, 0.6384], ["O", 0.3229, 0.6777, 0.6436], ["O", 0.547, 0.8767, 0.8482], ["O", 0.6798, 0.8234, 0.6408], ["Sn", 0.8118, 0.9919, 0.7764], ["O", 0.5119, 0.5116, 0.6421], ["O", 0.1751, 0.9048, 0.697], ["O", 0.0703, 0.3564, 0.856], ["Sn", 0.1342, 0.004, 0.6627], ["Sn", 0.7893, 0.2537, 0.7944], ["O", 0.8876, 0.8343, 0.6877], ["O", 0.9305, 0.0084, 0.7378], ["O", 0.5357, 0.5226, 0.7633], ["O", 0.87, 0.1935, 0.9621], ["Sn", 0.1358, 0.5157, 0.8228], ["O", 0.7482, 0.2267, 0.8577], ["O", 0.0101, 0.507, 0.9586], ["O", 0.5069, 0.5326, 0.9608], ["Sn", 0.7396, 0.0319, 0.8567], ["Sn", 0.5249, 0.7301, 0.8212], ["Dy", 0.6749, 0.078, 0.9381], ["Sn", 0.6528, 0.1358, 0.6663], ["O", 0.3216, 0.6482, 0.9591], ["O", 0.1625, 0.3469, 0.6422], ["O", 0.1721, 0.0077, 0.9124], ["O", 0.3187, 0.1489, 0.96], ["O", 0.6216, 0.7086, 0.6997], ["O", 0.4246, 0.4348, 0.6994], ["O", 0.0789, 0.6056, 0.8571], ["Sn", 0.3551, 0.5024, 0.9319], ["O", 0.7933, 0.647, 0.9598], ["O", 0.5237, 0.6386, 0.9101], ["O", 0.9945, 0.009, 0.639], ["O", 0.3107, 0.9349, 0.8157], ["O", 0.6874, 0.5067, 0.6845], ["O", 0.8637, 0.1857, 0.7639], ["Sn", 0.7744, 0.9302, 0.7053], ["O", 0.7955, 0.4048, 0.7666], ["O", 0.2252, 0.0412, 0.7678], ["O", 0.5259, 0.1567, 0.9173], ["O", 0.8339, 0.8172, 0.9111], ["Dy", 0.1339, 0.2139, 0.8707], ["O", 0.8158, 0.1602, 0.6388], ["Sn", 0.1798, 0.6766, 0.935], ["O", 0.9889, 0.0398, 0.7987], ["Dy", 0.3024, 0.8259, 0.8587], ["O", 0.2052, 0.3975, 0.8003], ["O", 0.2175, 0.153, 0.6968], ["O", 0.4782, 0.9921, 0.9617], ["Dy", 0.4634, 0.3118, 0.6675], ["O", 0.827, 0.7128, 0.8566], ["O", 0.1799, 0.507, 0.9152], ["Sn", 0.3408, 0.4897, 0.7684], ["Sn", 0.0155, 0.3362, 0.9361], ["O", 0.0103, 0.0104, 0.9618], ["O", 0.4354, 0.6983, 0.7821], ["O", 0.18, 0.339, 0.9607], ["Sn", 0.8401, 0.4824, 0.6636], ["O", 0.8288, 0.6363, 0.6386], ["O", 0.5237, 0.3212, 0.8507], ["O", 0.8796, 0.3495, 0.9095], ["O", 0.5157, 0.5628, 0.837], ["Dy", 0.3531, 0.0883, 0.7259], ["Sn", 0.591, 0.2281, 0.879], ["Sn", 0.2007, 0.8517, 0.7804], ["O", 0.9959, 0.7916, 0.7993], ["Dy", 0.3334, 0.8594, 0.6656], ["O", 0.3317, 0.579, 0.7337], ["Sn", 0.4021, 0.144, 0.8249], ["Sn", 0.9098, 0.6072, 0.7779], ["O", 0.919, 0.0229, 0.8569], ["Sn", 0.679, 0.7212, 0.9384], ["O", 0.9363, 0.1146, 0.6876], ["O", 0.7459, 0.4487, 0.8813], ["O", 0.3677, 0.9112, 0.7523], ["O", 0.1177, 0.3768, 0.6981], ["O", 0.1126, 0.6346, 0.7911]]}, "definitions": "The barrier for holes is the channel's valence edge less the insulator's, and that for electrons is the insulator's conduction edge less the channel's. By our own rule, the glass's valence edge passes over one filled level for every 20 anions, which in oxides usually puts it 0.2 to 0.7 eV under the highest, and with nitrogen can put it further. Its conduction edge passes over up to as many empty levels that are spread over fewer than ten atoms.", "run_times": ["r²SCAN and HSE06 on the channel's crystal in our DFT code (4 atoms): 11 s on 16 vCPUs (Intel Xeon).", "melt, quench and vibrations of the glass with PET-MAD, 6 runs (116 atoms): 2,142 to 3,039 s each on 4 vCPUs (AMD EPYC).", "r²SCAN relaxation of the glass in our DFT code, 6 runs (116 atoms): 229 to 1,131 s each on 16 vCPUs (AMD EPYC, Intel Xeon).", "levels of the glass in our DFT code, once with HSE06 and twice with dielectric-dependent PBE0, 6 runs (116 atoms): 370 to 496 s each on 16 vCPUs (AMD EPYC).", "melt and quench of the insulator on the channel with PET-MAD, 10 runs (293 atoms): 762 to 4,343 s each on 16 vCPUs (AMD EPYC, Intel Xeon).", "r²SCAN relaxation of the stack in our DFT code, 10 runs (383 atoms): 339 to 1,789 s each on 16 vCPUs (AMD EPYC, Intel Xeon)."]}